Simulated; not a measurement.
{"formula": "TiRhPdZn", "space_group": "I-4m2", "property": "electric field gradients and quadrupole couplings", "method": {"name": "r²SCAN", "program": "our DFT code", "known_error": "In our tests on 74 crystals, 83 quadrupole couplings of various elements lay typically 10% from the measured ones, and within 25% four times in five, though small ones can be far off."}, "notes": ["The gradients are for atoms at rest. Vzz is the tensor's principal value of largest size. A coupling is the size of eQVzz/h, for the isotope's tabulated quadrupole moment Q (Stone, IAEA, INDC(NDS)-0833, 2021).", "The gradient at Pd is what is left of large parts that cancel. In our repeats of gradients over 0.3 × 10²¹ V/m² that passed our other checks, our DFT code's and VASP's sizes differed by over a quarter at 3 of 36 sites of Pd and 12 of 55 of Pt."], "caution": "Some of these results are doubtful; see the notes after them.", "values": {"sites": {"Ti": {"Vzz_1e21_V_per_m2": -0.68, "asymmetry": 0.0, "isotope": "49Ti", "quadrupole_coupling_size_MHz": 4.05, "highest_NQR_line_MHz": 0.868}, "Rh": {"Vzz_1e21_V_per_m2": 2.71, "asymmetry": 0.0}, "Pd": {"Vzz_1e21_V_per_m2": 3.7, "asymmetry": 0.0, "isotope": "105Pd", "quadrupole_coupling_size_MHz": 59.1, "highest_NQR_line_MHz": 17.7}, "Zn": {"Vzz_1e21_V_per_m2": -1.41, "asymmetry": 0.0, "Vzz_axis": "along c", "isotope": "67Zn", "quadrupole_coupling_size_MHz": 4.15, "highest_NQR_line_MHz": 1.24}}}, "structure": {"cell": {"a": 4.054, "c": 6.91}, "sites": [["Ti", "2a", 0, 0, 0], ["Rh", "2c", 0, 0.5, 0.25], ["Pd", "2d", 0, 0.5, 0.75], ["Zn", "2b", 0, 0, 0.5]], "relaxed_in": "r²SCAN", "starting_structure": "a calculated one from the Alexandria database"}, "ground_state": {"method": "r²SCAN", "program": "our DFT code", "energy_above_hull_meV_per_atom": 19, "magnetic_order": "none"}, "notes_on_the_results": {"notes": ["At Ti, Rh and Pd, a coarser mesh of k-points may change the gradient by up to a quarter, or by 0.04 × 10²¹ V/m² where it is small."]}, "run_times": {"this_property": ["Our DFT code, r²SCAN single point with electric field gradients (4 atoms, 18,000 k-points): 21 s on 16 vCPUs (AMD EPYC).", "Our DFT code, r²SCAN single point with electric field gradients (4 atoms, 6,912 k-points): 44 s on 4 vCPUs (AMD EPYC).", "Together these used 8.5 vCPU-minutes."]}}